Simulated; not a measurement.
{"formula": "RbGe3TaO9", "space_group": "P-6c2", "property": "second-order optical susceptibility", "method": {"name": "r²SCAN perturbation theory to third order, for the electrons at low frequency with the ions held", "program": "The DFT code, with our own scripts for the figures over directions", "known_error": "In our tests on 17 crystals with gaps over 1.5 eV in r²SCAN, a main entry was typically 15% from the one measured with infrared light and at worst 3 times it, in NaNO₂, and small entries were far rougher."}, "notes": ["The response has local fields but no excitons, and keeps r²SCAN's own gap, which is about 4.4 eV on its k-mesh, though a mesh can miss the band edges.", "d is half of χ⁽²⁾, in Voigt's notation with x along a and z along c. Symmetry, and Kleinman's at low frequency, gives the entries that aren't listed, and all change sign in the inverted crystal.", "A powder's d is Kurtz and Perry's root mean square over orientations, which ignores phase matching. The largest d is a size, without its sign.", "Miller's ratio is the powder's d over the cube of the mean linear susceptibility.", "A direction in square brackets is a lattice vector's.", "The values leave out spin–orbit coupling.", "The remaining notes are on the crystal's structure and ground state.", "In a wide-gap oxide of Ti, V, Nb, Ta, Mo or W, the gap in r²SCAN is typically 0 to 15% below the measured edge of absorption, by our tests."], "values": {"powder_d_pm_per_V": 0.1, "largest_d_with_pump_and_harmonic_polarised_alike_pm_per_V": 0.14, "light_polarised_for_that_d": "along [1 −1 0]", "d_pm_per_V": {"d22": -0.14}, "refractive_indices_for_light_polarised": {"across c": 1.714, "along c": 1.788}, "miller_ratio_pm_per_V": 0.012}, "structure": {"cell": {"a": 7.071, "c": 10.194}, "sites": [["Rb", "2a", 0, 0, 0], ["Ge", "6k", 0.4539, 0.0441, 0.25], ["Ta", "2c", "1/3", "2/3", 0], ["O", "6k", 0.4031, 0.2641, 0.25], ["O", "12l", 0.1059, 0.4355, 0.1104]], "relaxed_in": "r²SCAN", "starting_structure": "a measured one from the Crystallography Open Database"}, "ground_state": {"method": "r²SCAN", "program": "dft", "energy_above_hull_meV_per_atom": 7, "magnetic_order": "none"}, "run_times": {"this_property": ["r²SCAN DFPT Raman tensors and χ⁽²⁾ with their ground state (28 atoms, 18 k-points, further k-points of its own for the field's response): 70 s on 16 vCPUs (AMD EPYC)."]}}